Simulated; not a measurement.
{"formula": "MnPt6Sn", "space_group": "P4/mmm", "property": "magnetic moments under pressure", "method": {"name": "r²SCAN, from cells of slightly less and more volume with the shape and atoms relaxed, at 0 K", "program": "dft", "known_error": "In our tests of r²SCAN on three strongly magnetic metals, the net moment's fall with pressure was within 12% of the measured one in two of them, but three times too small in YFe₂, and in 29 crystals whose d ln m/d ln V was 1 or more, another meta-GGA found no magnetic order in half, and typically differed by a factor of two in the rest."}, "notes": ["The values leave out spin–orbit coupling.", "The remaining notes are on the crystal's structure and ground state.", "r²SCAN can give a metal moments that are too large, or that the real one lacks, and can choose the wrong order."], "structure": {"cell": {"a": 3.968, "c": 7.953}, "sites": [["Mn", "1a", 0, 0, 0], ["Pt", "1c", 0.5, 0.5, 0], ["Pt", "1d", 0.5, 0.5, 0.5], ["Pt", "4i", 0, 0.5, 0.242], ["Sn", "1b", 0, 0, 0.5]], "relaxed_in": "r²SCAN", "starting_structure": "a calculated one from the Alexandria database"}, "values": {"log_moment_slope_with_log_volume": 0.57, "hydrostatic_bulk_modulus_GPa": 221}, "ground_state": {"method": "r²SCAN", "program": "dft", "energy_above_hull_meV_per_atom": 12, "magnetic_order": "ferromagnetic"}, "notes_on_the_results": {"notes": ["With 2% less and more volume (steps of 0.02 in ln V), and the shape and atoms relaxed, in the same magnetic order, the pressure changes by +4.66 and −4.19 GPa, which is a bulk modulus of 221 GPa. Each 1% of volume changes a by 0.33% and c by 0.35%.", "The integral of the spin density's size, which is 0.70 μB per atom, changes by −1.14% when squeezed and by +1.15% when stretched, so d ln m/d ln V is 0.57. The net moment changes by −0.065 and +0.064 μB per formula unit."]}, "run_times": {"this_property": ["r²SCAN relaxation in a fixed cell, 5 runs (8 atoms, 810 k-points, spin-polarised): from 13 s (1 step) to 25 s (3 steps) on 16 vCPUs (AMD EPYC), summing to 88 s."]}}